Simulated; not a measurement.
{"formula": "BaZnAl", "space_group": "Cmcm", "property": "relaxed structure and formation energy", "method": {"name": "r²SCAN+rVV10", "program": "dft", "known_error": "On layered crystals in our tests, it missed measured formation enthalpies by 0.08 eV per atom and volumes by 1.9% on average. Its competing phases and elements may have used any of our builds. Put on one zero, their energies agreed within 0.13 meV per atom in nine of ten, but about one magnetic run in fifty ended in another state."}, "notes": ["The hull is built from a list of measured and predicted phases of these elements, in the same method. Most of those were relaxed by a learned potential and then loosely by DFT, which in a few left the potential's cell as it was.", "The states at the Fermi level are averaged over about 0.1 eV.", "The formation energy is relative to bcc Ba, hcp Zn and fcc Al.", "Our list of phases has no other structure of this formula, so none was compared."], "caution": "Some of these results are doubtful; see the notes after them.", "values": {"formation_energy_eV_per_atom": -0.233, "energy_above_hull_meV_per_atom": 52, "cohesive_energy_eV_per_atom": 2.78, "band_gap_eV": 0.0, "states_at_fermi_level_per_eV_per_atom": 0.5, "unenhanced_sommerfeld_coefficient_mJ_per_K2_per_mol_of_atoms": 1.18, "density_g_per_cm3": 4.14, "volume_Å3_per_atom": 30.7, "magnetic_order": "none", "dimensions_of_bonding": 2, "is_polar": false, "nearest_neighbours_Å": {"Zn–Al": 2.59, "Ba–Zn": 3.36}, "neighbours": {"Ba": "4 Zn at 3.36 Å, 4 Al at 3.62 Å and 4 Ba (2 at 4.28 and 2 at 4.30 Å)", "Zn": "4 Al (2 at 2.59 and 2 at 2.60 Å) and 4 Ba at 3.36 Å", "Al": "4 Zn (2 at 2.59 and 2 at 2.60 Å), 4 Al at 3.03 Å and 4 Ba at 3.62 Å [distorted cuboctahedron]"}, "lowest_mixture_of_other_formulas": [{"formula": "Ba4Al5", "space_group": "P6_3/mmc", "share_of_atoms": 0.6, "formation_energy_eV_per_atom": -0.304, "structure_is_from": "the Materials Project"}, {"formula": "BaZn5", "space_group": "Cmcm", "share_of_atoms": 0.4, "formation_energy_eV_per_atom": -0.259, "structure_is_from": "the Materials Project"}], "energy_above_that_mixture_meV_per_atom": 52}, "structure": {"cell": {"a": 4.279, "b": 20.033, "c": 4.297}, "sites": [["Ba", "4c", 0, 0.1043, 0.25], ["Zn", "4c", 0, 0.3232, 0.25], ["Al", "4c", 0, 0.7501, 0.25]], "relaxed_in": "r²SCAN+rVV10", "before_relaxation": {"source": "a calculated one from the Alexandria database", "space_group": "Cmcm", "cell": {"a": 4.342, "b": 20.241, "c": 4.367}, "sites": [["Ba", "4c", 0, 0.1061, 0.25], ["Zn", "4c", 0, 0.3235, 0.25], ["Al", "4c", 0, 0.7498, 0.25]]}}, "notes_on_the_results": {"notes": ["DFT reaches this structure both by itself and after a learned potential has taken the relaxation's first steps. No distortion of lower symmetry was looked for, except any that an order of spins or orbitals brings, so the crystal may be unstable against one.", "In a separate calculation of its elastic constants at 0 K, a strain lowered the structure's energy, so it came out mechanically unstable. These values are for it undistorted.", "The strongest bonds, judged by their lengths, form layers, and the shortest contact between those is Ba–Ba at 4.70 Å.", "No lower state came from starting with parallel spins. The first, coarse run had moments, which died in the relaxation."]}, "run_times": {"relaxation_and_ground_state": ["The learned potential PET-MAD, first guess at the structure, which DFT may not use (6 atoms): 12 s on 4 vCPUs (AMD EPYC).", "r²SCAN+rVV10 single point, 6 runs (6 atoms): from 7 s (216 k-points, light settings) to 27 s (60 k-points, spin-polarised) on 4 vCPUs (AMD EPYC), summing to 93 s.", "r²SCAN+rVV10 relaxation, 2 runs (6 atoms): 11 s (560 k-points, 4 steps) and 17 s (243 k-points, spin-polarised, 7 steps) on 16 vCPUs (AMD EPYC).", "r²SCAN+rVV10 relaxation (6 atoms, 72 k-points, 4 steps): 12 s on 4 vCPUs (AMD EPYC).", "r²SCAN+rVV10 single point with band energies (6 atoms, 270 k-points, bands at 238 k-points): 7 s on 16 vCPUs (AMD EPYC).", "Together these used 17 vCPU-minutes."]}}